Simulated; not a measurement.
{"formula": "Zr3RhPt2Al3", "space_group": "P-62m", "property": "orbital make-up of the electronic states", "method": {"name": "r²SCAN, with Löwdin's projections of the states", "program": "our DFT code", "known_error": "In our tests on 61 crystals, our DFT code and VASP agreed within 0.05 eV on a centre and 1 point on a share nine times in ten, but another choice of orbitals often changes a share by 10 to 60% of itself, and typically moves a centre by 0.1 eV, or by 0.3 for an early metal's d and 0.7 for a metal's p."}, "notes": ["Our DFT code projects the states on free atoms' orbitals, made orthogonal by Löwdin's method, and our own script averages over energy, so counts and shares are approximate.", "A shell's centre is the mean energy of the middle 80% of its filled states, over all its element's atoms, and its marks are the means around their 10% and 90% points. Its count includes its share of the bonds, so a formally empty shell has one too.", "Energies are from the Fermi level, and states are counted down to −12 eV, or −17 for Zr 4d and Al 3p. A shell may have gaps between its marks, so its centre is a mean and needn't be a level. Weight in a distant band can pull a mark far out, and the centre too.", "Densities of states are of both spins, and are converged to about 5%, except beside narrow peaks and in dips. Those at the Fermi level are averaged over about 0.1 eV, so beside a steep edge they take in its tail.", "The rest of the states lies in shells that aren't named, such as most elements' outer s, or in no orbital, as between the atoms. Most metals' empty p shells aren't projected on, so their neighbours' counts and shares take in part of that weight.", "These states are calculated without spin–orbit coupling, which would split Pt 5d."], "values": {"filled_shells": {"Zr 4d": {"electrons_per_atom": 2.9, "centre_eV": -2.63, "lower_mark_eV": -5.6, "upper_mark_eV": -0.4}, "Rh 4d": {"electrons_per_atom": 8.4, "centre_eV": -3.06, "lower_mark_eV": -4.7, "upper_mark_eV": -1.4}, "Pt 5d": {"electrons_per_atom": 8.8, "centre_eV": -4.24, "lower_mark_eV": -5.3, "upper_mark_eV": -2.8}, "Al 3p": {"electrons_per_atom": 2.3, "centre_eV": -3.07, "lower_mark_eV": -6.3, "upper_mark_eV": -0.5}}, "states_at_the_fermi_level_per_eV_per_atom": 0.48, "mean_states_per_eV_per_atom_in_ranges_from_the_fermi_level": {"−1.5 to 0 eV": 0.63, "−0.3 to 0 eV": 0.56, "0 to 0.3 eV": 0.51, "0 to 1.5 eV": 0.61}, "shares_at_the_fermi_level_percent": {"Zr 4d": 52, "Al 3p": 22, "Pt 5d": 9, "Rh 4d": 5, "the rest": 11}, "states_at_the_fermi_level_per_eV_per_atom_of_its_element": {"Zr 4d": 0.75, "Rh 4d": 0.24, "Pt 5d": 0.19, "Al 3p": 0.32}}, "structure": {"cell": {"a": 7.042, "c": 3.685}, "sites": [["Zr", "3f", 0.4061, 0, 0], ["Rh", "1a", 0, 0, 0], ["Pt", "2d", "1/3", "2/3", 0.5], ["Al", "3g", 0.7501, 0, 0.5]], "relaxed_in": "r²SCAN", "starting_structure": "a calculated one from the Open Quantum Materials Database"}, "ground_state": {"method": "r²SCAN", "program": "our DFT code", "energy_above_hull_meV_per_atom": 0, "magnetic_order": "none"}, "notes_on_the_results": {"notes": ["Within 1.5 eV of the Fermi level the density of states, per eV and atom and averaged over about 0.1 eV, is highest (1.24) at +1.25 eV. It stays above half of that from +0.98 to +1.48 eV. Within 1.5 eV of the Fermi level it is lowest (0.33) at +0.75 eV."]}, "run_times": {"this_property": ["Our DFT code, r²SCAN single point with density of states (9 atoms, 360 k-points, 2,178-point k-mesh for the density of states): 22 s on 16 vCPUs (AMD EPYC)."]}}